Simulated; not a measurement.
{"formula": "Sr2GeO4", "space_group": "Pna2_1", "property": "infrared spectrum", "method": {"name": "r²SCAN, from the harmonic vibrations at Γ and the Born charges", "program": "dft", "known_error": "In our tests of r²SCAN on 200 measured infrared and Raman lines of 41 crystals, half of the frequencies were within 1.6% and nine in ten within 7%, soft ones worst, but no intensity was compared with a measurement."}, "notes": ["By symmetry, the optical modes are 42A2, seen in Raman spectra alone; and 41A1 + 41B1 + 41B2, seen in both Raman and infrared spectra.", "Only a few kinds of bond are examined in naming a mode's motion, so it may also stretch others.", "The lines are at their harmonic, transverse frequencies. Stability away from Γ wasn't calculated. Intensities are areas, averaged over directions and for a mole of the formula as it's written. A relative one has the largest as 100, and is null where symmetry forbids the line. Brackets give the direction of the field that is absorbed. Only the main shares of the kinetic energy are given.", "The remaining notes are on the crystal's structure and ground state.", "The gap in r²SCAN is typically 20 to 30% too narrow, by our tests."], "values": {"infrared_active_lines": 123, "strongest_line_cm-1": 706, "its_intensity_km_per_mol": 448, "total_intensity_km_per_mol": 3788, "highest_polar_longitudinal_frequency_cm-1": 819, "lines": [{"frequency_cm-1": 55, "symmetry": "B2 (∥ b)", "relative_intensity": 2, "raman_active": true, "kinetic_energy": "Sr 71%, O 25%"}, {"frequency_cm-1": 56, "symmetry": "B1 (∥ a)", "relative_intensity": 0, "raman_active": true, "kinetic_energy": "Sr 72%, O 21%"}, {"frequency_cm-1": 58, "symmetry": "A2", "relative_intensity": null, "raman_active": true, "kinetic_energy": "Sr 64%, O 19%, Ge 17%"}, {"frequency_cm-1": 60, "symmetry": "A1 (∥ c)", "relative_intensity": 0, "raman_active": true, "kinetic_energy": "Sr 56%, O 23%, Ge 21%"}, {"frequency_cm-1": 64, "symmetry": "B1 (∥ a)", "relative_intensity": 0, "raman_active": true, "kinetic_energy": "Sr 60%, O 27%"}, {"frequency_cm-1": 67, "symmetry": "B2 (∥ b)", "relative_intensity": 0, "raman_active": true, "kinetic_energy": "Sr 55%, O 24%, Ge 20%"}, {"frequency_cm-1": 68, "symmetry": "A1 (∥ c)", "relative_intensity": 0, "raman_active": true, "kinetic_energy": "Sr 55%, Ge 25%, O 20%"}, {"frequency_cm-1": 74, "symmetry": "A2", "relative_intensity": null, "raman_active": true, "kinetic_energy": "Sr 70%, O 15%"}, {"frequency_cm-1": 76, "symmetry": "B1 (∥ a)", "relative_intensity": 3, "raman_active": true, "kinetic_energy": "Sr 56%, O 33%"}, {"frequency_cm-1": 79, "symmetry": "A1 (∥ c)", "relative_intensity": 0, "raman_active": true, "kinetic_energy": "Sr 66%, O 29%"}, {"frequency_cm-1": 81, "symmetry": "A2", "relative_intensity": null, "raman_active": true, "kinetic_energy": "Sr 54%, O 25%, Ge 21%"}, {"frequency_cm-1": 83, "symmetry": "B1 (∥ a)", "relative_intensity": 0, "raman_active": true, "kinetic_energy": "Sr 67%, O 20%"}, {"frequency_cm-1": 89, "symmetry": "A1 (∥ c)", "relative_intensity": 0, "raman_active": true, "kinetic_energy": "Sr 59%, O 25%, Ge 16%"}, {"frequency_cm-1": 93, "symmetry": "A1 (∥ c)", "relative_intensity": 2, "raman_active": true, "kinetic_energy": "Sr 62%, O 20%, Ge 18%"}, {"frequency_cm-1": 94, "symmetry": "A1 (∥ c)", "relative_intensity": 2, "raman_active": true, "kinetic_energy": "Sr 84%"}, {"frequency_cm-1": 95, "symmetry": "A2", "relative_intensity": null, "raman_active": true, "kinetic_energy": "Sr 85%"}, {"frequency_cm-1": 95, "symmetry": "B2 (∥ b)", "relative_intensity": 0, "raman_active": true, "kinetic_energy": "Sr 74%, O 23%"}, {"frequency_cm-1": 99, "symmetry": "B1 (∥ a)", "relative_intensity": 0, "raman_active": true, "kinetic_energy": "Sr 78%"}, {"frequency_cm-1": 100, "symmetry": "B2 (∥ b)", "relative_intensity": 0, "raman_active": true, "kinetic_energy": "Sr 59%, O 22%, Ge 19%"}, {"frequency_cm-1": 102, "symmetry": "A2", "relative_intensity": null, "raman_active": true, "kinetic_energy": "Sr 65%, O 20%, Ge 15%"}, {"frequency_cm-1": 105, "symmetry": "A2", "relative_intensity": null, "raman_active": true, "kinetic_energy": "Sr 68%, O 22%"}, {"frequency_cm-1": 111, "symmetry": "B1 (∥ a)", "relative_intensity": 0, "raman_active": true, "kinetic_energy": "Sr 76%"}, {"frequency_cm-1": 111, "symmetry": "A2", "relative_intensity": null, "raman_active": true, "kinetic_energy": "Sr 72%, O 21%"}, {"frequency_cm-1": 111, "symmetry": "B2 (∥ b)", "relative_intensity": 4, "raman_active": true, "kinetic_energy": "Sr 56%, O 28%, Ge 16%"}, {"frequency_cm-1": 113, "symmetry": "A1 (∥ c)", "relative_intensity": 0, "raman_active": true, "kinetic_energy": "Sr 66%, Ge 19%"}, {"frequency_cm-1": 116, "symmetry": "B2 (∥ b)", "relative_intensity": 3, "raman_active": true, "kinetic_energy": "Sr 61%, O 29%"}, {"frequency_cm-1": 120, "symmetry": "B1 (∥ a)", "relative_intensity": 2, "raman_active": true, "kinetic_energy": "Sr 64%, O 23%"}, {"frequency_cm-1": 121, "symmetry": "A2", "relative_intensity": null, "raman_active": true, "kinetic_energy": "Sr 78%"}, {"frequency_cm-1": 122, "symmetry": "B2 (∥ b)", "relative_intensity": 4, "raman_active": true, "kinetic_energy": "Sr 78%"}, {"frequency_cm-1": 123, "symmetry": "A2", "relative_intensity": null, "raman_active": true, "kinetic_energy": "Sr 70%, O 20%"}, {"frequency_cm-1": 128, "symmetry": "A1 (∥ c)", "relative_intensity": 0, "raman_active": true, "kinetic_energy": "Sr 66%, Ge 20%"}, {"frequency_cm-1": 129, "symmetry": "B1 (∥ a)", "relative_intensity": 0, "raman_active": true, "kinetic_energy": "Sr 83%"}, {"frequency_cm-1": 131, "symmetry": "A1 (∥ c)", "relative_intensity": 13, "raman_active": true, "kinetic_energy": "Sr 62%, O 24%"}, {"frequency_cm-1": 132, "symmetry": "B2 (∥ b)", "relative_intensity": 1, "raman_active": true, "kinetic_energy": "Sr 79%"}, {"frequency_cm-1": 134, "symmetry": "A2", "relative_intensity": null, "raman_active": true, "kinetic_energy": "Sr 75%"}, {"frequency_cm-1": 138, "symmetry": "B1 (∥ a)", "relative_intensity": 0, "raman_active": true, "kinetic_energy": "Sr 83%"}, {"frequency_cm-1": 141, "symmetry": "B1 (∥ a)", "relative_intensity": 0, "raman_active": true, "kinetic_energy": "Sr 59%, Ge 21%, O 20%"}, {"frequency_cm-1": 141, "symmetry": "A2", "relative_intensity": null, "raman_active": true, "kinetic_energy": "Sr 50%, O 28%, Ge 22%"}, {"frequency_cm-1": 142, "symmetry": "A1 (∥ c)", "relative_intensity": 0, "raman_active": true, "kinetic_energy": "Sr 89%"}, {"frequency_cm-1": 143, "symmetry": "B2 (∥ b)", "relative_intensity": 1, "raman_active": true, "kinetic_energy": "Sr 69%, O 24%"}, {"frequency_cm-1": 146, "symmetry": "A1 (∥ c)", "relative_intensity": 5, "raman_active": true, "kinetic_energy": "Sr 56%, O 39%"}, {"frequency_cm-1": 146, "symmetry": "A2", "relative_intensity": null, "raman_active": true, "kinetic_energy": "Sr 57%, O 28%"}, {"frequency_cm-1": 147, "symmetry": "B2 (∥ b)", "relative_intensity": 0, "raman_active": true, "kinetic_energy": "Sr 92%"}, {"frequency_cm-1": 152, "symmetry": "A1 (∥ c)", "relative_intensity": 0, "raman_active": true, "kinetic_energy": "Sr 55%, O 33%"}, {"frequency_cm-1": 153, "symmetry": "B1 (∥ a)", "relative_intensity": 0, "raman_active": true, "kinetic_energy": "Sr 54%, O 40%"}, {"frequency_cm-1": 153, "symmetry": "B2 (∥ b)", "relative_intensity": 25, "raman_active": true, "kinetic_energy": "Sr 56%, O 30%"}, {"frequency_cm-1": 154, "symmetry": "A1 (∥ c)", "relative_intensity": 4, "raman_active": true, "kinetic_energy": "O 46%, Sr 43%"}, {"frequency_cm-1": 155, "symmetry": "A2", "relative_intensity": null, "raman_active": true, "kinetic_energy": "Sr 51%, O 30%, Ge 19%"}, {"frequency_cm-1": 156, "symmetry": "B2 (∥ b)", "relative_intensity": 3, "raman_active": true, "kinetic_energy": "O 54%, Sr 36%"}, {"frequency_cm-1": 161, "symmetry": "B2 (∥ b)", "relative_intensity": 0, "raman_active": true, "kinetic_energy": "Sr 68%, O 20%"}, {"frequency_cm-1": 162, "symmetry": "B1 (∥ a)", "relative_intensity": 2, "raman_active": true, "kinetic_energy": "O 43%, Sr 41%, Ge 16%"}, {"frequency_cm-1": 164, "symmetry": "A2", "relative_intensity": null, "raman_active": true, "kinetic_energy": "Sr 41%, O 38%, Ge 20%"}, {"frequency_cm-1": 164, "symmetry": "A1 (∥ c)", "relative_intensity": 5, "raman_active": true, "kinetic_energy": "Sr 52%, O 28%, Ge 20%"}, {"frequency_cm-1": 165, "symmetry": "B1 (∥ a)", "relative_intensity": 2, "raman_active": true, "kinetic_energy": "Sr 46%, O 29%, Ge 24%"}, {"frequency_cm-1": 171, "symmetry": "B1 (∥ a)", "relative_intensity": 33, "raman_active": true, "kinetic_energy": "O 39%, Sr 35%, Ge 25%"}, {"frequency_cm-1": 171, "symmetry": "B2 (∥ b)", "relative_intensity": 7, "raman_active": true, "kinetic_energy": "O 38%, Ge 32%, Sr 30%"}, {"frequency_cm-1": 174, "symmetry": "A2", "relative_intensity": null, "raman_active": true, "kinetic_energy": "O 43%, Sr 39%, Ge 18%"}, {"frequency_cm-1": 177, "symmetry": "B1 (∥ a)", "relative_intensity": 2, "raman_active": true, "kinetic_energy": "O 45%, Sr 41%"}, {"frequency_cm-1": 178, "symmetry": "B2 (∥ b)", "relative_intensity": 11, "raman_active": true, "kinetic_energy": "Sr 48%, O 36%, Ge 16%"}, {"frequency_cm-1": 181, "symmetry": "A1 (∥ c)", "relative_intensity": 4, "raman_active": true, "kinetic_energy": "Sr 55%, O 29%, Ge 15%"}, {"frequency_cm-1": 183, "symmetry": "B1 (∥ a)", "relative_intensity": 3, "raman_active": true, "kinetic_energy": "Ge 35%, Sr 34%, O 31%"}, {"frequency_cm-1": 184, "symmetry": "B2 (∥ b)", "relative_intensity": 2, "raman_active": true, "kinetic_energy": "O 44%, Sr 30%, Ge 27%"}, {"frequency_cm-1": 186, "symmetry": "A2", "relative_intensity": null, "raman_active": true, "kinetic_energy": "Sr 41%, O 37%, Ge 22%"}, {"frequency_cm-1": 187, "symmetry": "A1 (∥ c)", "relative_intensity": 10, "raman_active": true, "kinetic_energy": "O 49%, Sr 31%, Ge 20%"}, {"frequency_cm-1": 187, "symmetry": "B2 (∥ b)", "relative_intensity": 0, "raman_active": true, "kinetic_energy": "O 41%, Ge 33%, Sr 26%"}, {"frequency_cm-1": 189, "symmetry": "B1 (∥ a)", "relative_intensity": 23, "raman_active": true, "kinetic_energy": "Sr 39%, O 31%, Ge 30%"}, {"frequency_cm-1": 191, "symmetry": "A2", "relative_intensity": null, "raman_active": true, "kinetic_energy": "O 34%, Ge 34%, Sr 32%"}, {"frequency_cm-1": 194, "symmetry": "A1 (∥ c)", "relative_intensity": 9, "raman_active": true, "kinetic_energy": "O 59%, Sr 30%"}, {"frequency_cm-1": 194, "symmetry": "A2", "relative_intensity": null, "raman_active": true, "kinetic_energy": "Sr 46%, O 30%, Ge 23%"}, {"frequency_cm-1": 197, "symmetry": "B2 (∥ b)", "relative_intensity": 12, "raman_active": true, "kinetic_energy": "Sr 43%, O 30%, Ge 27%"}, {"frequency_cm-1": 199, "symmetry": "B1 (∥ a)", "relative_intensity": 0, "raman_active": true, "kinetic_energy": "O 48%, Ge 30%, Sr 22%"}, {"frequency_cm-1": 201, "symmetry": "A2", "relative_intensity": null, "raman_active": true, "kinetic_energy": "O 73%, Ge 15%", "motion": "turns GeO₄ groups"}, {"frequency_cm-1": 201, "symmetry": "A1 (∥ c)", "relative_intensity": 14, "raman_active": true, "kinetic_energy": "O 55%, Sr 35%"}, {"frequency_cm-1": 203, "symmetry": "B2 (∥ b)", "relative_intensity": 4, "raman_active": true, "kinetic_energy": "O 57%, Sr 27%, Ge 16%"}, {"frequency_cm-1": 204, "symmetry": "A2", "relative_intensity": null, "raman_active": true, "kinetic_energy": "O 60%, Sr 29%"}, {"frequency_cm-1": 204, "symmetry": "A1 (∥ c)", "relative_intensity": 3, "raman_active": true, "kinetic_energy": "O 40%, Sr 35%, Ge 25%"}, {"frequency_cm-1": 207, "symmetry": "B1 (∥ a)", "relative_intensity": 2, "raman_active": true, "kinetic_energy": "Sr 55%, Ge 23%, O 22%"}, {"frequency_cm-1": 207, "symmetry": "A2", "relative_intensity": null, "raman_active": true, "kinetic_energy": "O 45%, Sr 39%, Ge 17%"}, {"frequency_cm-1": 212, "symmetry": "A1 (∥ c)", "relative_intensity": 2, "raman_active": true, "kinetic_energy": "O 66%, Sr 24%", "motion": "turns GeO₄ groups"}, {"frequency_cm-1": 213, "symmetry": "B2 (∥ b)", "relative_intensity": 0, "raman_active": true, "kinetic_energy": "Sr 40%, Ge 37%, O 23%"}, {"frequency_cm-1": 214, "symmetry": "B1 (∥ a)", "relative_intensity": 6, "raman_active": true, "kinetic_energy": "O 81%, Sr 17%", "motion": "turns GeO₄ groups"}, {"frequency_cm-1": 215, "symmetry": "A1 (∥ c)", "relative_intensity": 0, "raman_active": true, "kinetic_energy": "O 65%, Sr 28%", "motion": "turns GeO₄ groups"}, {"frequency_cm-1": 216, "symmetry": "B2 (∥ b)", "relative_intensity": 0, "raman_active": true, "kinetic_energy": "O 74%", "motion": "turns GeO₄ groups"}, {"frequency_cm-1": 218, "symmetry": "A2", "relative_intensity": null, "raman_active": true, "kinetic_energy": "O 54%, Sr 24%, Ge 22%"}, {"frequency_cm-1": 220, "symmetry": "B1 (∥ a)", "relative_intensity": 0, "raman_active": true, "kinetic_energy": "O 64%, Sr 18%, Ge 18%"}, {"frequency_cm-1": 223, "symmetry": "A2", "relative_intensity": null, "raman_active": true, "kinetic_energy": "O 84%", "motion": "turns GeO₄ groups"}, {"frequency_cm-1": 226, "symmetry": "A1 (∥ c)", "relative_intensity": 0, "raman_active": true, "kinetic_energy": "O 66%, Ge 20%"}, {"frequency_cm-1": 227, "symmetry": "B2 (∥ b)", "relative_intensity": 0, "raman_active": true, "kinetic_energy": "O 86%", "motion": "turns GeO₄ groups"}, {"frequency_cm-1": 227, "symmetry": "B1 (∥ a)", "relative_intensity": 0, "raman_active": true, "kinetic_energy": "O 86%", "motion": "turns GeO₄ groups"}, {"frequency_cm-1": 237, "symmetry": "A1 (∥ c)", "relative_intensity": 2, "raman_active": true, "kinetic_energy": "O 92%", "motion": "turns GeO₄ groups"}, {"frequency_cm-1": 247, "symmetry": "B1 (∥ a)", "relative_intensity": 1, "raman_active": true, "kinetic_energy": "O 82%", "motion": "turns GeO₄ groups"}, {"frequency_cm-1": 250, "symmetry": "B2 (∥ b)", "relative_intensity": 0, "raman_active": true, "kinetic_energy": "O 93%", "motion": "turns GeO₄ groups"}, {"frequency_cm-1": 254, "symmetry": "A2", "relative_intensity": null, "raman_active": true, "kinetic_energy": "O 84%", "motion": "turns GeO₄ groups"}, {"frequency_cm-1": 295, "symmetry": "B2 (∥ b)", "relative_intensity": 2, "raman_active": true, "kinetic_energy": "O 90%", "motion": "bends GeO₄ groups"}, {"frequency_cm-1": 297, "symmetry": "A1 (∥ c)", "relative_intensity": 0, "raman_active": true, "kinetic_energy": "O 90%", "motion": "bends GeO₄ groups"}, {"frequency_cm-1": 302, "symmetry": "A2", "relative_intensity": null, "raman_active": true, "kinetic_energy": "O 95%", "motion": "bends GeO₄ groups"}, {"frequency_cm-1": 306, "symmetry": "B1 (∥ a)", "relative_intensity": 1, "raman_active": true, "kinetic_energy": "O 88%", "motion": "bends GeO₄ groups"}, {"frequency_cm-1": 306, "symmetry": "A2", "relative_intensity": null, "raman_active": true, "kinetic_energy": "O 93%", "motion": "bends GeO₄ groups"}, {"frequency_cm-1": 308, "symmetry": "A1 (∥ c)", "relative_intensity": 1, "raman_active": true, "kinetic_energy": "O 94%", "motion": "bends GeO₄ groups"}, {"frequency_cm-1": 313, "symmetry": "B2 (∥ b)", "relative_intensity": 0, "raman_active": true, "kinetic_energy": "O 96%", "motion": "bends GeO₄ groups"}, {"frequency_cm-1": 315, "symmetry": "B1 (∥ a)", "relative_intensity": 5, "raman_active": true, "kinetic_energy": "O 97%", "motion": "bends GeO₄ groups"}, {"frequency_cm-1": 325, "symmetry": "A1 (∥ c)", "relative_intensity": 0, "raman_active": true, "kinetic_energy": "O 92%", "motion": "bends GeO₄ groups"}, {"frequency_cm-1": 335, "symmetry": "B2 (∥ b)", "relative_intensity": 0, "raman_active": true, "kinetic_energy": "O 86%", "motion": "bends GeO₄ groups"}, {"frequency_cm-1": 335, "symmetry": "B1 (∥ a)", "relative_intensity": 17, "raman_active": true, "kinetic_energy": "O 82%, Ge 16%", "motion": "bends GeO₄ groups"}, {"frequency_cm-1": 336, "symmetry": "A2", "relative_intensity": null, "raman_active": true, "kinetic_energy": "O 97%", "motion": "bends GeO₄ groups"}, {"frequency_cm-1": 337, "symmetry": "B1 (∥ a)", "relative_intensity": 6, "raman_active": true, "kinetic_energy": "O 85%", "motion": "bends GeO₄ groups"}, {"frequency_cm-1": 340, "symmetry": "A1 (∥ c)", "relative_intensity": 29, "raman_active": true, "kinetic_energy": "O 81%, Ge 19%", "motion": "bends GeO₄ groups"}, {"frequency_cm-1": 347, "symmetry": "B2 (∥ b)", "relative_intensity": 5, "raman_active": true, "kinetic_energy": "O 91%", "motion": "bends GeO₄ groups"}, {"frequency_cm-1": 350, "symmetry": "A2", "relative_intensity": null, "raman_active": true, "kinetic_energy": "O 80%, Ge 19%", "motion": "bends GeO₄ groups"}, {"frequency_cm-1": 352, "symmetry": "B2 (∥ b)", "relative_intensity": 66, "raman_active": true, "kinetic_energy": "O 68%, Ge 31%", "motion": "bends GeO₄ groups"}, {"frequency_cm-1": 354, "symmetry": "A2", "relative_intensity": null, "raman_active": true, "kinetic_energy": "O 70%, Ge 29%", "motion": "bends GeO₄ groups"}, {"frequency_cm-1": 356, "symmetry": "A1 (∥ c)", "relative_intensity": 39, "raman_active": true, "kinetic_energy": "O 74%, Ge 25%", "motion": "bends GeO₄ groups"}, {"frequency_cm-1": 357, "symmetry": "B1 (∥ a)", "relative_intensity": 47, "raman_active": true, "kinetic_energy": "O 78%, Ge 21%", "motion": "bends GeO₄ groups"}, {"frequency_cm-1": 360, "symmetry": "A2", "relative_intensity": null, "raman_active": true, "kinetic_energy": "O 83%, Ge 15%", "motion": "bends GeO₄ groups"}, {"frequency_cm-1": 363, "symmetry": "A1 (∥ c)", "relative_intensity": 3, "raman_active": true, "kinetic_energy": "O 76%, Ge 22%", "motion": "bends GeO₄ groups"}, {"frequency_cm-1": 369, "symmetry": "B1 (∥ a)", "relative_intensity": 0, "raman_active": true, "kinetic_energy": "O 82%, Ge 16%", "motion": "bends GeO₄ groups"}, {"frequency_cm-1": 371, "symmetry": "B2 (∥ b)", "relative_intensity": 2, "raman_active": true, "kinetic_energy": "O 80%, Ge 18%", "motion": "bends GeO₄ groups"}, {"frequency_cm-1": 375, "symmetry": "A2", "relative_intensity": null, "raman_active": true, "kinetic_energy": "O 83%", "motion": "bends GeO₄ groups"}, {"frequency_cm-1": 379, "symmetry": "B2 (∥ b)", "relative_intensity": 2, "raman_active": true, "kinetic_energy": "O 85%", "motion": "bends GeO₄ groups"}, {"frequency_cm-1": 380, "symmetry": "A1 (∥ c)", "relative_intensity": 3, "raman_active": true, "kinetic_energy": "O 81%, Ge 19%", "motion": "bends GeO₄ groups"}, {"frequency_cm-1": 385, "symmetry": "A1 (∥ c)", "relative_intensity": 3, "raman_active": true, "kinetic_energy": "O 85%", "motion": "bends GeO₄ groups"}, {"frequency_cm-1": 395, "symmetry": "B1 (∥ a)", "relative_intensity": 0, "raman_active": true, "kinetic_energy": "O 87%", "motion": "bends GeO₄ groups"}, {"frequency_cm-1": 397, "symmetry": "B1 (∥ a)", "relative_intensity": 0, "raman_active": true, "kinetic_energy": "O 83%", "motion": "bends GeO₄ groups"}, {"frequency_cm-1": 397, "symmetry": "A1 (∥ c)", "relative_intensity": 0, "raman_active": true, "kinetic_energy": "O 77%, Ge 19%", "motion": "bends GeO₄ groups"}, {"frequency_cm-1": 398, "symmetry": "B2 (∥ b)", "relative_intensity": 2, "raman_active": true, "kinetic_energy": "O 87%", "motion": "bends GeO₄ groups"}, {"frequency_cm-1": 399, "symmetry": "A2", "relative_intensity": null, "raman_active": true, "kinetic_energy": "O 85%", "motion": "bends GeO₄ groups"}, {"frequency_cm-1": 407, "symmetry": "A1 (∥ c)", "relative_intensity": 2, "raman_active": true, "kinetic_energy": "O 84%", "motion": "bends GeO₄ groups"}, {"frequency_cm-1": 413, "symmetry": "B2 (∥ b)", "relative_intensity": 0, "raman_active": true, "kinetic_energy": "O 88%", "motion": "bends GeO₄ groups"}, {"frequency_cm-1": 414, "symmetry": "A2", "relative_intensity": null, "raman_active": true, "kinetic_energy": "O 89%", "motion": "bends GeO₄ groups"}, {"frequency_cm-1": 418, "symmetry": "B1 (∥ a)", "relative_intensity": 0, "raman_active": true, "kinetic_energy": "O 82%", "motion": "bends GeO₄ groups"}, {"frequency_cm-1": 423, "symmetry": "B1 (∥ a)", "relative_intensity": 5, "raman_active": true, "kinetic_energy": "O 89%", "motion": "bends GeO₄ groups"}, {"frequency_cm-1": 428, "symmetry": "B2 (∥ b)", "relative_intensity": 0, "raman_active": true, "kinetic_energy": "O 88%", "motion": "bends GeO₄ groups"}, {"frequency_cm-1": 433, "symmetry": "A2", "relative_intensity": null, "raman_active": true, "kinetic_energy": "O 89%", "motion": "bends GeO₄ groups"}, {"frequency_cm-1": 668, "symmetry": "A1 (∥ c)", "relative_intensity": 15, "raman_active": true, "kinetic_energy": "O 84%, Ge 16%", "motion": "stretches Ge–O antisymmetrically"}, {"frequency_cm-1": 668, "symmetry": "B2 (∥ b)", "relative_intensity": 4, "raman_active": true, "kinetic_energy": "O 84%, Ge 16%", "motion": "stretches Ge–O antisymmetrically"}, {"frequency_cm-1": 678, "symmetry": "A2", "relative_intensity": null, "raman_active": true, "kinetic_energy": "O 83%, Ge 17%", "motion": "stretches Ge–O antisymmetrically"}, {"frequency_cm-1": 678, "symmetry": "B1 (∥ a)", "relative_intensity": 0, "raman_active": true, "kinetic_energy": "O 84%, Ge 16%", "motion": "stretches Ge–O antisymmetrically"}, {"frequency_cm-1": 692, "symmetry": "A1 (∥ c)", "relative_intensity": 71, "raman_active": true, "kinetic_energy": "O 83%, Ge 17%", "motion": "stretches Ge–O antisymmetrically"}, {"frequency_cm-1": 699, "symmetry": "B2 (∥ b)", "relative_intensity": 0, "raman_active": true, "kinetic_energy": "O 83%, Ge 17%", "motion": "stretches Ge–O antisymmetrically"}, {"frequency_cm-1": 700, "symmetry": "A2", "relative_intensity": null, "raman_active": true, "kinetic_energy": "O 84%, Ge 15%", "motion": "stretches Ge–O antisymmetrically"}, {"frequency_cm-1": 703, "symmetry": "A1 (∥ c)", "relative_intensity": 0, "raman_active": true, "kinetic_energy": "O 85%, Ge 15%", "motion": "stretches Ge–O antisymmetrically"}, {"frequency_cm-1": 704, "symmetry": "B1 (∥ a)", "relative_intensity": 13, "raman_active": true, "kinetic_energy": "O 84%, Ge 16%", "motion": "stretches Ge–O antisymmetrically"}, {"frequency_cm-1": 706, "symmetry": "B2 (∥ b)", "relative_intensity": 100, "raman_active": true, "kinetic_energy": "O 83%, Ge 17%", "motion": "stretches Ge–O antisymmetrically"}, {"frequency_cm-1": 706, "symmetry": "A2", "relative_intensity": null, "raman_active": true, "kinetic_energy": "O 83%, Ge 17%", "motion": "stretches Ge–O antisymmetrically"}, {"frequency_cm-1": 707, "symmetry": "A1 (∥ c)", "relative_intensity": 0, "raman_active": true, "kinetic_energy": "O 83%, Ge 17%", "motion": "stretches Ge–O antisymmetrically"}, {"frequency_cm-1": 714, "symmetry": "B1 (∥ a)", "relative_intensity": 41, "raman_active": true, "kinetic_energy": "O 83%, Ge 16%", "motion": "stretches Ge–O antisymmetrically"}, {"frequency_cm-1": 721, "symmetry": "A2", "relative_intensity": null, "raman_active": true, "kinetic_energy": "O 82%, Ge 18%", "motion": "stretches Ge–O antisymmetrically"}, {"frequency_cm-1": 723, "symmetry": "B1 (∥ a)", "relative_intensity": 25, "raman_active": true, "kinetic_energy": "O 85%, Ge 15%", "motion": "stretches Ge–O antisymmetrically"}, {"frequency_cm-1": 730, "symmetry": "B2 (∥ b)", "relative_intensity": 2, "raman_active": true, "kinetic_energy": "O 84%, Ge 15%", "motion": "stretches Ge–O antisymmetrically"}, {"frequency_cm-1": 738, "symmetry": "A1 (∥ c)", "relative_intensity": 18, "raman_active": true, "kinetic_energy": "O 88%", "motion": "stretches Ge–O"}, {"frequency_cm-1": 745, "symmetry": "B2 (∥ b)", "relative_intensity": 0, "raman_active": true, "kinetic_energy": "O 92%", "motion": "stretches Ge–O"}, {"frequency_cm-1": 758, "symmetry": "A2", "relative_intensity": null, "raman_active": true, "kinetic_energy": "O 90%", "motion": "stretches Ge–O"}, {"frequency_cm-1": 758, "symmetry": "A1 (∥ c)", "relative_intensity": 3, "raman_active": true, "kinetic_energy": "O 85%", "motion": "stretches Ge–O antisymmetrically"}, {"frequency_cm-1": 759, "symmetry": "B1 (∥ a)", "relative_intensity": 8, "raman_active": true, "kinetic_energy": "O 80%, Ge 19%", "motion": "stretches Ge–O antisymmetrically"}, {"frequency_cm-1": 762, "symmetry": "A2", "relative_intensity": null, "raman_active": true, "kinetic_energy": "O 85%, Ge 15%", "motion": "stretches Ge–O antisymmetrically"}, {"frequency_cm-1": 764, "symmetry": "B1 (∥ a)", "relative_intensity": 0, "raman_active": true, "kinetic_energy": "O 98%", "motion": "stretches Ge–O"}, {"frequency_cm-1": 768, "symmetry": "B2 (∥ b)", "relative_intensity": 6, "raman_active": true, "kinetic_energy": "O 94%", "motion": "stretches Ge–O"}, {"frequency_cm-1": 769, "symmetry": "A1 (∥ c)", "relative_intensity": 4, "raman_active": true, "kinetic_energy": "O 95%", "motion": "stretches Ge–O"}, {"frequency_cm-1": 771, "symmetry": "A2", "relative_intensity": null, "raman_active": true, "kinetic_energy": "O 96%", "motion": "stretches Ge–O"}, {"frequency_cm-1": 777, "symmetry": "B2 (∥ b)", "relative_intensity": 8, "raman_active": true, "kinetic_energy": "O 85%", "motion": "stretches Ge–O antisymmetrically"}, {"frequency_cm-1": 779, "symmetry": "B1 (∥ a)", "relative_intensity": 29, "raman_active": true, "kinetic_energy": "O 84%, Ge 16%", "motion": "stretches Ge–O antisymmetrically"}, {"frequency_cm-1": 780, "symmetry": "B1 (∥ a)", "relative_intensity": 11, "raman_active": true, "kinetic_energy": "O 94%", "motion": "stretches Ge–O"}, {"frequency_cm-1": 785, "symmetry": "A1 (∥ c)", "relative_intensity": 1, "raman_active": true, "kinetic_energy": "O 92%", "motion": "stretches Ge–O"}, {"frequency_cm-1": 806, "symmetry": "B2 (∥ b)", "relative_intensity": 1, "raman_active": true, "kinetic_energy": "O 86%", "motion": "stretches Ge–O"}, {"frequency_cm-1": 806, "symmetry": "A2", "relative_intensity": null, "raman_active": true, "kinetic_energy": "O 86%", "motion": "stretches Ge–O"}]}, "structure": {"cell": {"a": 14.306, "b": 5.877, "c": 9.936}, "sites": [["Sr", "4a", 0.0442, 0.2237, 0], ["Sr", "4a", 0.1209, 0.203, 0.3672], ["Sr", "4a", 0.1286, 0.728, 0.7721], ["Sr", "4a", 0.2035, 0.7088, 0.142], ["Ge", "4a", 0.0207, 0.2723, 0.6536], ["Ge", "4a", 0.2355, 0.7188, 0.486], ["O", "4a", 0.005, 0.0458, 0.7651], ["O", "4a", 0.0301, 0.4782, 0.2221], ["O", "4a", 0.0433, 0.7865, 0.0051], ["O", "4a", 0.1232, 0.82, 0.5186], ["O", "4a", 0.1364, 0.3313, 0.6134], ["O", "4a", 0.2025, 0.1444, 0.135], ["O", "4a", 0.2038, 0.4652, 0.9305], ["O", "4a", 0.2478, 0.5074, 0.3624]], "relaxed_in": "r²SCAN", "starting_structure": "a calculated one from the Materials Project"}, "ground_state": {"method": "r²SCAN", "program": "dft", "energy_above_hull_meV_per_atom": 0, "magnetic_order": "none"}, "notes_on_the_results": {"notes": ["The Born charges, as means over directions and each element's atoms, are 2.50 for Sr, 2.95 for Ge and −1.99 for O. A line's dipole needn't follow from the mean Born charges, since their principal values run from −2.63 to −1.48 for O."]}, "run_times": {"this_property": ["r²SCAN DFPT Γ-point phonons, permittivity and Born charges with their ground state (56 atoms, 12 k-points, further k-points of its own for the field's response): 6.8 min on 16 vCPUs (AMD EPYC)."]}}